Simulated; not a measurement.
{"material": "Cu(111) on Ta₂C(01−11) (anti-CdI₂ structure)", "family": "metal films on conducting carbides and nitrides", "design": {"metal": "Cu(111)", "substrate": "Ta2C(01-11)"}, "interface": "Cu(111) on Ta₂C(01−11) (anti-CdI₂ structure)", "metal_structure": "fcc", "model": "A clean film on a clean face, at 0 K. It is strained to a common cell with at least six of its atoms to a layer, and never to a smaller one or a multiple of that, even where the two lattices match, so it usually meets the face at many different sites. The work of adhesion is the work to part them, or twice the metal's surface energy if that is less. The contact angle follows from it by the Young–Dupré equation.", "method": "r²SCAN+rVV10 with PAW at 450 eV, in the DFT code. The learned potential PET-MAD searched for the face's reconstruction and the film's placing, and DFT relaxed the lowest that it found, with the ceramic's lower half held and the film's outer layers rigid. There is no dipole correction. Each material's crystal and surface energy, and an insulator's band edges, were calculated once beforehand, and aren't among this design's timed runs.", "check_against_measurements": {"summary": "The work of adhesion was compared with published wetting, mostly read at second hand (Samsonov 1980, Xiao 1996, Nicholas 1998, Frage 2002, and others). Nearly all is of liquid drops, whose works were divided by 0.78, the median ratio of the liquids' measured tensions to the calculated surface energies. Only six pairs on these crystals were scored, too few for a verdict. Changes between Ag, Cu, Co and Ni on TiN were 0.89 J/m² off, against 1.68 for predicting none. The one change of substrate was 2.7 J/m² off, against a single doubtful angle for Co on ZrN, so the least change is supported only for a change of metal. On TiN and TiC, Ag, Cu, Co and Sn came out 0.5 to 1.2 J/m² too high. Pairs that reacted in the laboratory or were disputed were left out, though some are allowed here, such as Co on TiC. The angle was not scored, and the height is unchecked. Those six are all on the rock salt structure. Two that were found later, Cu on Mo₂C and Ag on Ti₂SnC, were missed by 0.1 and 0.2 J/m². The second was calculated to wet fully, so its value is just twice silver's surface energy. The other structures are unchecked, as are films of Sb, Bi and compounds.", "properties": {"work of adhesion": {"bar": "missed, with an error in a change of 1.30 J/m² where at most 0.45 was allowed, on 4 independent changes where 8 were needed", "least_change_taken_as_resolved": "1.5 J/m²"}}}, "work_of_adhesion_J_per_m2": 3.29, "work_to_part_J_per_m2": 3.29, "work_to_part_before_sides_relax_J_per_m2": 3.64, "work_to_part_by_PET_MAD_J_per_m2": 2.84, "given_back_as_sides_relax_J_per_m2": {"film": 0.25, "ceramic": 0.1}, "contact_angle_degrees": 39, "metal_surface_energy_J_per_m2": 1.85, "ceramic_surface_energy_mean_of_both_faces_J_per_m2": 3.0, "first_layer_above_highest_ceramic_atom_angstrom": 2.1, "first_layer_to_nearest_ceramic_atom": {"Cu–Ta": {"least_angstrom": 2.51, "mean_angstrom": 2.65, "film_atoms": 16, "film_atoms_near_the_least": 16, "near_means_within_angstrom": 0.35}, "Cu–C": {"least_angstrom": 2.15, "mean_angstrom": 2.88, "film_atoms": 16, "film_atoms_near_the_least": 4, "near_means_within_angstrom": 0.35}}, "in_the_top_angstrom_of_a_cell_of_the_bare_face": "1 C and 2 Ta", "area_angstrom2": 87.1, "film_principal_strains": [0.055, -0.0597], "angle_as_laid_between_film_shortest_in_plane_bond_and_face_shortest_repeat_degrees": 23.5, "k_mesh": [3, 3, 1], "crystals": ["Ta₂C is indexed in P-3m1, with a = 3.103 Å, c = 4.933 Å, as DFT relaxed it. It started from the Crystallography Open Database's entry 8101059, which PET-MAD relaxed first."], "structure_relaxed_by_PET_MAD": {"cell_angstrom": [[-7.757, 5.617, 0.0], [-7.757, -5.617, 0.0], [0.0, 0.0, 26.792]], "elements": ["Ta", "Ta", "Ta", "Ta", "Ta", "C", "C", "C", "C", "C", "Ta", "Ta", "Ta", "Ta", "Ta", "Ta", "Ta", "Ta", "Ta", "Ta", "C", "C", "C", "C", "C", "Ta", "Ta", "Ta", "Ta", "Ta", "Ta", "Ta", "Ta", "Ta", "Ta", "C", "C", "C", "C", "C", "Ta", "Ta", "Ta", "Ta", "Ta", "Ta", "Ta", "Ta", "Ta", "Ta", "C", "C", "C", "C", "C", "Ta", "Ta", "Ta", "Ta", "Ta", "Cu", "Cu", "Cu", "Cu", "Cu", "Cu", "Cu", "Cu", "Cu", "Cu", "Cu", "Cu", "Cu", "Cu", "Cu", "Cu", "Cu", "Cu", "Cu", "Cu", "Cu", "Cu", "Cu", "Cu", "Cu", "Cu", "Cu", "Cu", "Cu", "Cu", "Cu", "Cu", "Cu", "Cu", "Cu", "Cu", "Cu", "Cu", "Cu", "Cu", "Cu", "Cu", "Cu", "Cu", "Cu", "Cu", "Cu", "Cu", "Cu", "Cu", "Cu", "Cu", "Cu", "Cu", "Cu", "Cu", "Cu", "Cu", "Cu", "Cu", "Cu", "Cu", "Cu", "Cu"], "positions_angstrom": [[-10.86, 1.054, 5.564], [-7.757, 1.054, 5.564], [-4.654, 1.054, 5.564], [-1.551, 1.054, 5.564], [-13.962, 1.054, 5.564], [-4.654, -3.072, 5.5], [-9.308, 2.546, 5.5], [-6.205, 2.546, 5.5], [-10.86, -3.072, 5.5], [-7.757, -3.072, 5.5], [-3.103, -1.592, 5.847], [-7.757, 4.025, 5.847], [-12.411, -1.592, 5.847], [-9.308, -1.592, 5.847], [-6.206, -1.592, 5.847], [-4.654, -3.292, 7.819], [-9.309, 2.325, 7.819], [-6.206, 2.325, 7.819], [-10.86, -3.292, 7.819], [-7.757, -3.292, 7.819], [-3.103, -1.761, 7.987], [-7.757, 3.856, 7.987], [-12.411, -1.761, 7.987], [-9.308, -1.761, 7.987], [-6.206, -1.761, 7.987], [-4.654, -0.232, 8.174], [-1.551, -0.232, 8.174], [-13.963, -0.232, 8.174], [-10.86, -0.232, 8.174], [-7.757, -0.232, 8.174], [-3.106, -1.995, 10.174], [-7.757, 3.62, 10.194], [-12.412, -1.99, 10.18], [-9.307, -1.996, 10.193], [-6.213, -1.99, 10.181], [-4.662, -0.457, 10.369], [-1.552, -0.465, 10.382], [-13.962, -0.467, 10.393], [-10.856, -0.462, 10.383], [-7.76, -0.467, 10.416], [-12.412, 1.054, 10.512], [-9.305, 1.055, 10.52], [-6.22, 1.064, 10.52], [-3.107, 1.057, 10.503], [-7.754, -4.561, 10.504], [-4.671, -0.624, 12.528], [-1.562, -0.619, 12.555], [-13.959, -0.638, 12.589], [-10.854, -0.64, 12.561], [-7.758, -0.649, 12.622], [-12.406, 0.886, 12.767], [-9.325, 0.882, 12.746], [-6.207, 0.888, 12.744], [-3.115, 0.871, 12.727], [-7.747, -4.75, 12.726], [-10.865, 2.357, 12.826], [-7.766, 2.348, 12.918], [-4.662, 2.371, 12.836], [-9.303, -3.288, 12.861], [-6.202, -3.277, 12.826], [-5.801, 0.95, 14.87], [-3.292, 0.072, 14.786], [-8.514, 4.494, 15.033], [-6.21, 3.458, 14.981], [-7.763, -0.286, 15.32], [-5.22, -1.547, 14.975], [-10.536, 3.306, 15.167], [-8.201, 2.144, 15.418], [-9.668, -1.724, 14.964], [-7.355, -2.636, 15.068], [-12.414, 1.662, 14.998], [-10.022, 0.722, 14.927], [-3.771, 2.477, 15.242], [-9.127, -4.244, 15.3], [-14.536, 0.507, 15.092], [-12.075, -0.751, 15.001], [-6.656, 1.974, 17.178], [-4.316, 0.955, 17.074], [-1.928, -0.095, 17.128], [-7.2, 4.47, 17.136], [-8.725, 0.663, 17.281], [-6.219, -0.476, 17.159], [-3.882, -1.462, 17.178], [-9.204, 3.152, 17.289], [-10.636, -0.744, 17.082], [-8.234, -1.818, 17.212], [-5.784, -2.918, 17.078], [-11.097, 1.698, 17.102], [-12.576, -2.146, 17.202], [-10.152, -3.206, 17.25], [-7.71, -4.292, 17.243], [-13.043, 0.281, 17.127], [-7.747, 3.058, 19.236], [-5.323, 2.004, 19.236], [-2.899, 0.951, 19.236], [-0.475, -0.102, 19.236], [-9.687, 1.653, 19.236], [-7.262, 0.6, 19.236], [-4.838, -0.453, 19.236], [-2.414, -1.506, 19.236], [-11.626, 0.249, 19.236], [-9.202, -0.804, 19.236], [-6.778, -1.858, 19.236], [-4.354, -2.911, 19.236], [-13.565, -1.155, 19.236], [-11.141, -2.209, 19.236], [-8.717, -3.262, 19.236], [-6.293, -4.315, 19.236], [-5.808, 0.717, 21.292], [-3.384, -0.336, 21.292], [-8.717, 4.228, 21.292], [-6.293, 3.174, 21.292], [-7.747, -0.687, 21.292], [-5.323, -1.74, 21.292], [-10.656, 2.823, 21.292], [-8.232, 1.77, 21.292], [-9.687, -2.092, 21.292], [-7.262, -3.145, 21.292], [-12.596, 1.419, 21.292], [-10.171, 0.366, 21.292], [-3.869, 2.121, 21.292], [-9.202, -4.549, 21.292], [-14.535, 0.015, 21.292], [-12.111, -1.038, 21.292]]}, "structure_relaxed_by_DFT": {"cell_angstrom": [[-7.757, 5.617, 0.0], [-7.757, -5.617, 0.0], [0.0, 0.0, 26.792]], "elements": ["Ta", "Ta", "Ta", "Ta", "Ta", "C", "C", "C", "C", "C", "Ta", "Ta", "Ta", "Ta", "Ta", "Ta", "Ta", "Ta", "Ta", "Ta", "C", "C", "C", "C", "C", "Ta", "Ta", "Ta", "Ta", "Ta", "Ta", "Ta", "Ta", "Ta", "Ta", "C", "C", "C", "C", "C", "Ta", "Ta", "Ta", "Ta", "Ta", "Ta", "Ta", "Ta", "Ta", "Ta", "C", "C", "C", "C", "C", "Ta", "Ta", "Ta", "Ta", "Ta", "Cu", "Cu", "Cu", "Cu", "Cu", "Cu", "Cu", "Cu", "Cu", "Cu", "Cu", "Cu", "Cu", "Cu", "Cu", "Cu", "Cu", "Cu", "Cu", "Cu", "Cu", "Cu", "Cu", "Cu", "Cu", "Cu", "Cu", "Cu", "Cu", "Cu", "Cu", "Cu", "Cu", "Cu", "Cu", "Cu", "Cu", "Cu", "Cu", "Cu", "Cu", "Cu", "Cu", "Cu", "Cu", "Cu", "Cu", "Cu", "Cu", "Cu", "Cu", "Cu", "Cu", "Cu", "Cu", "Cu", "Cu", "Cu", "Cu", "Cu", "Cu", "Cu", "Cu", "Cu"], "positions_angstrom": [[-10.86, 1.054, 5.564], [-7.757, 1.054, 5.564], [-4.654, 1.054, 5.564], [-1.551, 1.054, 5.564], [-13.962, 1.054, 5.564], [-4.654, -3.072, 5.5], [-9.308, 2.546, 5.5], [-6.205, 2.546, 5.5], [-10.86, -3.072, 5.5], [-7.757, -3.072, 5.5], [-3.103, -1.592, 5.847], [-7.757, 4.025, 5.847], [-12.411, -1.592, 5.847], [-9.308, -1.592, 5.847], [-6.206, -1.592, 5.847], [-4.654, -3.292, 7.819], [-9.309, 2.325, 7.819], [-6.206, 2.325, 7.819], [-10.86, -3.292, 7.819], [-7.757, -3.292, 7.819], [-3.103, -1.761, 7.987], [-7.757, 3.856, 7.987], [-12.411, -1.761, 7.987], [-9.308, -1.761, 7.987], [-6.206, -1.761, 7.987], [-4.654, -0.232, 8.174], [-1.551, -0.232, 8.174], [-13.963, -0.232, 8.174], [-10.86, -0.232, 8.174], [-7.757, -0.232, 8.174], [-3.107, -1.992, 10.147], [-7.76, 3.618, 10.166], [-12.409, -1.994, 10.154], [-9.304, -1.998, 10.165], [-6.217, -1.991, 10.157], [-4.666, -0.451, 10.339], [-1.552, -0.459, 10.348], [-13.963, -0.465, 10.361], [-10.857, -0.458, 10.351], [-7.762, -0.46, 10.384], [-12.414, 1.062, 10.494], [-9.309, 1.068, 10.5], [-6.223, 1.076, 10.5], [-3.106, 1.068, 10.482], [-7.751, -4.554, 10.488], [-4.676, -0.613, 12.479], [-1.568, -0.618, 12.502], [-13.959, -0.644, 12.537], [-10.85, -0.634, 12.505], [-7.772, -0.636, 12.588], [-12.413, 0.869, 12.775], [-9.336, 0.89, 12.732], [-6.211, 0.893, 12.721], [-3.112, 0.868, 12.712], [-7.749, -4.764, 12.725], [-10.881, 2.368, 12.783], [-7.766, 2.359, 12.889], [-4.662, 2.382, 12.809], [-9.302, -3.278, 12.832], [-6.208, -3.272, 12.802], [-5.77, 0.968, 14.824], [-3.296, 0.102, 14.716], [-8.502, 4.497, 14.941], [-6.21, 3.486, 14.886], [-7.726, -0.261, 15.243], [-5.218, -1.548, 14.893], [-10.53, 3.339, 15.089], [-8.183, 2.157, 15.354], [-9.653, -1.676, 14.857], [-7.37, -2.604, 14.988], [-12.403, 1.662, 14.913], [-9.994, 0.748, 14.832], [-3.738, 2.512, 15.166], [-9.125, -4.229, 15.229], [-14.541, 0.527, 15.012], [-12.075, -0.738, 14.885], [-6.658, 1.953, 17.098], [-4.313, 0.949, 16.968], [-1.92, -0.114, 17.023], [-7.208, 4.458, 17.041], [-8.735, 0.649, 17.181], [-6.209, -0.501, 17.078], [-3.881, -1.469, 17.087], [-9.207, 3.134, 17.2], [-10.646, -0.766, 16.978], [-8.244, -1.813, 17.118], [-5.778, -2.939, 16.988], [-11.092, 1.682, 17.004], [-12.582, -2.164, 17.102], [-10.144, -3.222, 17.163], [-7.711, -4.293, 17.149], [-13.042, 0.26, 17.022], [-7.737, 3.058, 19.133], [-5.313, 2.005, 19.133], [-2.889, 0.952, 19.133], [-0.465, -0.102, 19.133], [-9.677, 1.654, 19.133], [-7.252, 0.601, 19.133], [-4.828, -0.453, 19.133], [-2.404, -1.506, 19.133], [-11.616, 0.25, 19.133], [-9.192, -0.804, 19.133], [-6.768, -1.857, 19.133], [-4.344, -2.91, 19.133], [-13.555, -1.155, 19.133], [-11.131, -2.208, 19.133], [-8.707, -3.261, 19.133], [-6.283, -4.314, 19.133], [-5.798, 0.718, 21.189], [-3.374, -0.336, 21.189], [-8.707, 4.228, 21.189], [-6.283, 3.175, 21.189], [-7.737, -0.687, 21.189], [-5.313, -1.74, 21.189], [-10.646, 2.824, 21.189], [-8.222, 1.771, 21.189], [-9.677, -2.091, 21.189], [-7.252, -3.144, 21.189], [-12.586, 1.42, 21.189], [-10.161, 0.366, 21.189], [-3.859, 2.122, 21.189], [-9.192, -4.548, 21.189], [-14.525, 0.015, 21.189], [-12.101, -1.038, 21.189]]}, "run_times": ["search of a film's placings with PET-MAD (124 atoms): 67 s on 16 vCPUs (AMD EPYC).", "r²SCAN+rVV10 relaxation of a slab, 5 runs (60 to 124 atoms): 57 to 424 s each on 16 vCPUs (AMD EPYC)."]}